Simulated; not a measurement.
{"formula": "OsGa3", "space_group": "P4_2/mnm", "property": "orbital make-up of the electronic states", "method": {"name": "r²SCAN, with Löwdin's projections of the states", "program": "our DFT code", "known_error": "In our tests on 61 crystals, our DFT code and VASP agreed within 0.05 eV on a centre and 1 point on a share nine times in ten, but another choice of orbitals often changes a share by 10 to 60% of itself, and typically moves a centre by 0.1 eV, or by 0.3 for an early metal's d and 0.7 for a metal's p."}, "notes": ["Our DFT code projects the states on free atoms' orbitals, made orthogonal by Löwdin's method, and our own script averages over energy, so counts and shares are approximate.", "A shell's centre is the mean energy of the middle 80% of its filled states, over all its element's atoms, and its marks are the means around their 10% and 90% points. Its count includes its share of the bonds, so a formally empty shell has one too.", "Energies are from the valence-band top, and states are counted down to −12 eV, or −17 for Ga 4s and Ga 4p. A shell may have gaps between its marks, so its centre is a mean and needn't be a level. Weight in a distant band can pull a mark far out, and the centre too.", "The shares of the highest filled and the lowest empty state are means over any states that are degenerate with them. Those within 0.3 eV can differ, since a flatter band nearby can outweigh that state.", "The rest of the states lies in shells that aren't named, such as most elements' outer s, or in no orbital, as between the atoms. Most metals' empty p shells aren't projected on, so their neighbours' counts and shares take in part of that weight.", "These states are calculated without spin–orbit coupling, which would split Os 5d.", "The remaining notes are on the crystal's structure and ground state.", "In an intermetallic compound, boride, carbide or silicide of a transition metal, the gap in r²SCAN can be too wide as well as too narrow."], "structure": {"cell": {"a": 6.483, "c": 6.788}, "sites": [["Os", "4f", 0.161, 0.161, 0], ["Ga", "4c", 0, 0.5, 0], ["Ga", "8j", 0.3456, 0.3456, 0.266]], "relaxed_in": "r²SCAN", "starting_structure": "a calculated one from the Materials Project"}, "values": {"filled_shells": {"Os 5d": {"electrons_per_atom": 7.2, "centre_eV": -2.56, "lower_mark_eV": -5.2, "upper_mark_eV": -0.8}, "Ga 4s": {"electrons_per_atom": 1.1, "centre_eV": -6.02, "lower_mark_eV": -9.2, "upper_mark_eV": -2.3}, "Ga 4p": {"electrons_per_atom": 1.9, "centre_eV": -3.45, "lower_mark_eV": -8.1, "upper_mark_eV": -0.6}}, "shares_within_0.3_eV_of_the_valence_band_top_percent": {"Ga 4p": 54, "Os 5d": 36, "Ga 4s": 8, "the rest": 3}, "shares_within_0.3_eV_of_the_conduction_band_bottom_percent": {"Ga 4p": 57, "Os 5d": 30, "Ga 4s": 11, "the rest": 2}, "shares_of_the_highest_filled_state_percent": {"Ga 4p": 70, "Os 5d": 17, "Ga 4s": 9, "the rest": 4}, "shares_of_the_lowest_empty_state_percent": {"Ga 4p": 67, "Os 5d": 26, "Ga 4s": 4, "the rest": 2}}, "ground_state": {"method": "r²SCAN", "program": "our DFT code", "energy_above_hull_meV_per_atom": 0, "magnetic_order": "none"}, "run_times": {"this_property": ["Our DFT code, r²SCAN single point with density of states (16 atoms, 4×4×4 k-mesh, 648-point k-mesh for the density of states): 27 s on 16 vCPUs (AMD EPYC)."]}}